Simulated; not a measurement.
{"formula": "HoCrO4", "space_group": "I4_122", "property": "vacancy", "of": {"defect": "Cr vacancy", "charge": 0}, "method": {"name": "r²SCAN+U (U = 1 eV on Cr) supercell, relaxed in a fixed cell", "program": "our DFT code", "known_error": ""}, "notes": ["Only the neutral defect was calculated, though in a crystal with a gap a charged one may cost less.", "The remaining notes are on the crystal's structure and ground state.", "Ho is calculated as trivalent, with its 4f electrons held in the core, so their moment and levels are left out. Its PAW file is pslibrary's, regenerated with an added f projector that was set by agreement with VASP.", "r²SCAN+U can choose the wrong magnetic order, or give one to a crystal that really has none.", "With a U, an order of the d orbitals can distort a crystal far more than it really does."], "caution": "Some of these results are doubtful; see the notes after them.", "values": {"formation_energy_with_its_atom_put_in_its_element_eV": null, "element_as": null, "change_of_net_moment_without_4f_moments_muB": null}, "structure": {"cell": {"a": 7.074, "c": 6.211}, "sites": [["Ho", "4a", 0, 0, 0], ["Cr", "4b", 0, 0, 0.5], ["O", "16g", 0.0049, 0.6835, 0.925]], "relaxed_in": "r²SCAN+U (U = 1 eV on Cr)", "starting_structure": "a measured one from the Crystallography Open Database"}, "ground_state": {"method": "r²SCAN+U", "program": "our DFT code", "energy_above_hull_meV_per_atom": 0, "magnetic_order_without_4f_moments": "ferromagnetic"}, "notes_on_the_results": {"notes": ["Those differ slightly, which adds to the error of any difference between the runs, and can by itself fail a check.", "Its energy isn't settled. It changes how the orbitals are filled over 5.0 Å away, so the supercell has left the crystal's state. In a supercell of 72 atoms that repeats every 10.0 Å, the calculation gave 9.01 eV for the vacancy, against Cr's fitted energy. The cell's net moment changed by −6.00 μB. A lone vacancy's energy in this crystal may be very different, so nothing here counts as a value. A learned potential (PET-OMat) gave DFT its first guess. Three further starting structures for DFT had a new bond between two of the vacancy's anions, or one anion moved into the empty site. Those gave no clearly lower form.", "The remaining notes are on the crystal's structure and ground state.", "The crystal's structure is within 0.1 Å of space group I4_1/amd.", "The crystal's relaxation began in space group I4_1/amd with 12 atoms in the primitive cell, and didn't keep that symmetry.", "In our tests on oxides of tetravalent or pentavalent Cr, so narrow a gap in r²SCAN with a U was typically a quarter of HSE06's. So it may be several times too narrow, though the only one that we could set against measurement was too wide."]}, "run_times": {"this_property": ["The learned potential PET-OMat, relaxations of a supercell with a vacancy (71 atoms, 1 defect position): 1.9 min on 16 vCPUs (Intel Xeon).", "Our DFT code, r²SCAN+U relaxation in a fixed cell, 13 runs (16 k-points, spin-polarised): from 5.0 min (71 atoms, 8 steps) to 13 min (71 atoms, 25 steps) on 16 vCPUs, summing to 1.7 h.", "Our DFT code, r²SCAN+U single point, 2 runs (12 atoms, spin-polarised): 36 s (96 k-points) and 58 s (288 k-points) on 4 vCPUs (Intel Xeon).", "Our DFT code, r²SCAN+U single point, 3 runs (48 k-points, spin-polarised): from 3.7 min (71 atoms) to 7.8 min (72 atoms) on 16 vCPUs (AMD EPYC), summing to 15 min.", "Our DFT code, r²SCAN+U relaxation in a fixed cell (71 atoms, 16 k-points, spin-polarised, 14 steps): 47 min on 16 vCPUs (AMD EPYC).", "Together these used 44 vCPU-hours.", "Its runs, timed or not, include those on the perfect crystal, but not any shared ones behind its element's energy."]}}